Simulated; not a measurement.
{"formula": "CsRbAuH3", "space_group": "P6_3/mmc", "property": "orbital make-up of the electronic states", "method": {"name": "r²SCAN, with Löwdin's projections of the states", "program": "our DFT code", "known_error": "In our tests on 61 crystals, our DFT code and VASP agreed within 0.05 eV on a centre and 1 point on a share nine times in ten, but another choice of orbitals often changes a share by 10 to 60% of itself, and typically moves a centre by 0.1 eV, or by 0.3 for an early metal's d and 0.7 for a metal's p."}, "notes": ["Our DFT code projects the states on free atoms' orbitals, made orthogonal by Löwdin's method, and our own script averages over energy, so counts and shares are approximate.", "A shell's centre is the mean energy of the middle 80% of its filled states, over all its element's atoms, and its marks are the means around their 10% and 90% points. Its count includes its share of the bonds, so a formally empty shell has one too.", "Energies are from the valence-band top, and states are counted down to −12 eV, or −17 for Cs 5p and Rb 4p. A shell may have gaps between its marks, so its centre is a mean and needn't be a level. Weight in a distant band can pull a mark far out, and the centre too.", "The shares of the highest filled and the lowest empty state are means over any states that are degenerate with them. Those within 0.3 eV can differ, since a flatter band nearby can outweigh that state.", "The empty d shell of Cs isn't projected on, so the other atoms' shares take in part of that weight.", "These states are calculated without spin–orbit coupling, which would split Au 5d, Cs 5p and Rb 4p.", "The remaining notes are on the crystal's structure and ground state.", "The gap in r²SCAN is typically 20 to 30% too narrow, by our tests."], "caution": "Some of these results are doubtful; see the notes after them.", "structure": {"cell": {"a": 6.742, "c": 7.355}, "sites": [["Cs", "2c", "1/3", "2/3", 0.25], ["Rb", "2a", 0, 0, 0], ["Au", "2d", "1/3", "2/3", 0.75], ["H", "6h", 0.814, 0.628, 0.25]], "relaxed_in": "r²SCAN", "starting_structure": "a calculated one from the Alexandria database"}, "values": {"filled_shells": {"Cs 5p": {"electrons_per_atom": 6.0, "centre_eV": -8.61, "lower_mark_eV": -8.7, "upper_mark_eV": -8.5}, "Rb 4p": {"electrons_per_atom": 6.0, "centre_eV": -11.49, "lower_mark_eV": -11.8, "upper_mark_eV": -11.3}, "Au 5d": {"electrons_per_atom": 9.8, "centre_eV": -3.18, "lower_mark_eV": -4.7, "upper_mark_eV": -1.1}, "H 1s": {"electrons_per_atom": 1.5, "centre_eV": -2.76, "lower_mark_eV": -5.3, "upper_mark_eV": -0.3}}, "shares_within_0.3_eV_of_the_valence_band_top_percent": {"H 1s": 58, "Au 5d": 31, "the rest": 10}, "shares_within_0.3_eV_of_the_conduction_band_bottom_percent": {"H 1s": 6, "Au 5d": 1, "the rest": 92}, "shares_of_the_highest_filled_state_percent": {"H 1s": 62, "Au 5d": 31, "the rest": 7}, "shares_of_the_lowest_empty_state_percent": {"H 1s": 1, "the rest": 99}}, "ground_state": {"method": "r²SCAN", "program": "our DFT code", "energy_above_hull_meV_per_atom": 42, "magnetic_order": "none"}, "notes_on_the_results": {"notes": ["The highest energy at which Cs 5p holds most of the states is −8.49 eV, and the next band begins 2.80 eV above that. The highest energy at which Rb 4p holds most of the states is −11.14 eV, and the next band begins 2.35 eV above that.", "The rest of the states lies in shells that aren't named, such as most elements' outer s, or in no orbital, as between the atoms. At the conduction-band bottom it is so large that the named shells are a poor description. Most metals' empty p shells aren't projected on, so their neighbours' counts and shares take in part of that weight."]}, "run_times": {"this_property": ["Our DFT code, r²SCAN single point with density of states (12 atoms, 100 k-points, 800-point k-mesh for the density of states): 17 s on 16 vCPUs (Intel Xeon)."]}}